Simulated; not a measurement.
{"formula": "LaMgRu", "space_group": "C2/m", "property": "orbital make-up of the electronic states", "method": {"name": "r²SCAN, with Löwdin's projections of the states", "program": "our DFT code", "known_error": "In our tests on 61 crystals, our DFT code and VASP agreed within 0.05 eV on a centre and 1 point on a share nine times in ten, but another choice of orbitals often changes a share by 10 to 60% of itself, and typically moves a centre by 0.1 eV, or by 0.3 for an early metal's d and 0.7 for a metal's p."}, "notes": ["Our DFT code projects the states on free atoms' orbitals, made orthogonal by Löwdin's method, and our own script averages over energy, so counts and shares are approximate.", "A shell's centre is the mean energy of the middle 80% of its filled states, over all its element's atoms, and its marks are the means around their 10% and 90% points. Its count includes its share of the bonds, so a formally empty shell has one too.", "Energies are from the Fermi level, and states are counted down to −12 eV, or −17 for La 5d. A shell may have gaps between its marks, so its centre is a mean and needn't be a level. Weight in a distant band can pull a mark far out, and the centre too.", "Densities of states are of both spins, and are converged to about 5%, except beside narrow peaks and in dips. Those at the Fermi level are averaged over about 0.1 eV, so beside a steep edge they take in its tail.", "The rest of the states lies in shells that aren't named, such as most elements' outer s, or in no orbital, as between the atoms. Most metals' empty p shells aren't projected on, so their neighbours' counts and shares take in part of that weight.", "The d shell of La is wide enough to take in part of the neighbours' states, so its weight in the filled states and at the Fermi level can be too high.", "The f shell of La is empty in the free atom, so its count is mixed in from other states, and its weight in the filled states and at the Fermi level depends much on the projection."], "structure": {"cell": {"a": 10.138, "b": 4.629, "c": 7.233, "beta": 124.89}, "sites": [["La", "4i", 0.091, 0, 0.3261], ["Mg", "4i", 0.3021, 0, 0.9245], ["Ru", "4i", 0.3506, 0, 0.3511]], "relaxed_in": "r²SCAN", "starting_structure": "a calculated one from the Alexandria database"}, "values": {"filled_shells": {"La 5d": {"electrons_per_atom": 2.4, "centre_eV": -1.98, "lower_mark_eV": -3.5, "upper_mark_eV": -0.5}, "La 4f": {"electrons_per_atom": 0.2, "centre_eV": -1.45, "lower_mark_eV": -2.7, "upper_mark_eV": -0.3}, "Ru 4d": {"electrons_per_atom": 7.6, "centre_eV": -1.9, "lower_mark_eV": -3.1, "upper_mark_eV": -0.6}}, "states_at_the_fermi_level_per_eV_per_atom": 0.45, "mean_states_per_eV_per_atom_in_ranges_from_the_fermi_level": {"−1.5 to 0 eV": 0.95, "−0.3 to 0 eV": 0.59, "0 to 0.3 eV": 0.48, "0 to 1.5 eV": 0.67}, "shares_at_the_fermi_level_percent": {"La 5d": 33, "Ru 4d": 32, "La 4f": 5, "the rest": 30}, "states_at_the_fermi_level_per_eV_per_atom_of_its_element": {"La 5d": 0.45, "La 4f": 0.068, "Ru 4d": 0.44}}, "ground_state": {"method": "r²SCAN", "program": "our DFT code", "energy_above_hull_meV_per_atom": 42, "magnetic_order": "none"}, "notes_on_the_results": {"notes": ["Within 1.5 eV of the Fermi level the density of states, per eV and atom and averaged over about 0.1 eV, is highest (1.47) at the lower end of that range. Within 1.5 eV of the Fermi level it is lowest (0.44) at +0.05 eV.", "The remaining notes are on the crystal's structure and ground state.", "The crystal lies 42 meV per atom above another structure of this formula, one from OQMD in space group Cmce."]}, "run_times": {"this_property": ["Our DFT code, r²SCAN single point with density of states (6 atoms, 9×9×9 k-mesh, 17×17×17 k-mesh for the density of states): 37 s on 16 vCPUs (AMD EPYC)."]}}